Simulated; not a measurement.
{"formula": "Mg2NiZn2", "space_group": "Ibam", "property": "optical response and colour of a metal", "method": {"name": "r²SCAN", "program": "dft", "known_error": "In our tests on 21 metals, its reflectance near 633 nm missed the measured one by 4 percentage points in the median, but by 19 to 28 in copper, TiN and AuAl₂, and in an earlier test by 38 in VN."}, "notes": ["The spectrum is that of independent particles, without local fields or spin–orbit coupling. The free electrons' damping isn't calculated, but taken as 0.1 eV. The transitions between bands are smeared by 0.1 eV, and their lifetimes, which would smooth peaks and dips, are left out.", "A reflectance is a flat surface's at normal incidence, and the colour is that of its mirror reflection in daylight. They and ε are means over polarisations. The film is free-standing and has that mean ε, and the sunlight is AM1.5G. The sphere is far smaller than the wavelength, and a value for a range is a mean over photon energy. The dip is the lowest clear local minimum from 390 to 750 nm, and its place is only rough.", "The lowest plasmon is taken as the first energy at which ε₁ rises through zero with an ε₂ under 2, or under 5 if that zero is sharp. The strongest peak of energy loss can lie far higher. Over 8 eV ε₁ often grazes zero, so the plasmon can be many eV wide, and another zero could have counted. Its energy hasn't been tested against measurement."], "structure": {"cell": {"a": 5.495, "b": 11.821, "c": 4.967}, "sites": [["Mg", "8j", 0.1803, 0.1744, 0], ["Ni", "4a", 0, 0, 0.25], ["Zn", "8j", 0.1618, 0.4198, 0]], "relaxed_in": "r²SCAN", "starting_structure": "a calculated one from the Open Quantum Materials Database"}, "values": {"unscreened_plasma_energy_of_free_electrons_eV": 4.83, "least_unscreened_plasma_energy_over_polarisations_eV": 3.97, "polarisation_of_plasmon_and_onset": "along a", "lowest_plasmon_eV": 11.88, "interband_onset_eV": null, "reflectance_percent": {"450 nm": 66, "550 nm": 70, "633 nm": 73, "650 nm": 73}, "permittivity_at_633_nm": {"ε1": -17, "ε2": 21}, "dip_in_reflectance": {"wavelength_nm": 460, "reflectance_percent": 66}, "interband_ε2": {"0.5 eV": 113, "0.75 eV": 103, "1 eV": 65, "1.25 eV": 40, "1.5 eV": 32, "2 eV": 20, "3 eV": 13, "5 eV": 2.8}, "plasmonic_quality_−ε1/ε2_at_633_nm": 0.79, "colour_CIELAB": {"L*": 87, "a*": 1, "b*": 3, "C*": 3}, "sunlight_absorbed_by_an_opaque_piece_percent": 26, "daylight_through_a_10_nm_film_percent": 20, "width_of_hyperbolic_range_eV": 0.0, "absorption_of_a_small_sphere_in_water_um2_per_um3": {"400 to 700 nm": 12, "700 to 1350 nm": 2.6}, "mean_interband_ε2_from_800_to_2500_nm": 68}, "ground_state": {"method": "r²SCAN", "program": "dft", "energy_above_hull_meV_per_atom": 115, "magnetic_order": "none"}, "notes_on_the_results": {"notes": ["The free electrons' plasma energy is 4.83 eV (6.1 along a, 4.0 along b and 4.2 along c). The plasmon is given for light polarised along a, where the crystal conducts best. With the transitions between bands, the lowest plasmon lies at 11.88 eV, where that polarisation's ε₁ rises through zero and ε₂, with the free electrons' part, is 0.62.", "For light polarised along a, the ε₂ of the transitions between bands is already over 1 at 0.3 eV, the lowest energy that is looked at, so no onset is given. A clear window, in which it stays under 1 just above the plasmon, is looked for only where the plasmon lies under 5 eV.", "At 633 nm, depending on the polarisation, it reflects 78% along a, 72% along b and 68% along c, a contrast of 10 points.", "The absorption of a small sphere of it in water has no strong, clear peak between 0.5 and 5 eV, but rises to 132 μm² per μm³ by 5 eV. The sphere's plasmon needs ε₁ near −3.5 and a small ε₂.", "From 0.47 eV to 0.82 eV, ε₁ is negative for one polarisation and positive for another. But to count as hyperbolic it has to be larger in size than ε₂ in both, and no such range is 0.05 eV wide. Within that stretch it comes nearest at 0.68 eV, where ε is −112 + 134i along a, 40 + 99i along b and 5.1 + 78i along c."]}, "run_times": {"this_property": ["r²SCAN single point with independent-particle optics (10 atoms, 432 k-points, 123 bands, k·p interpolation between the k-points): 3.8 min on 4 vCPUs (Intel Xeon)."]}}